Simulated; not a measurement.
{"formula": "SrCa5Br12", "space_group": "C2/m", "property": "electric field gradients and quadrupole couplings", "method": {"name": "r²SCAN+rVV10", "program": "dft", "known_error": "In our tests on 74 crystals, 83 quadrupole couplings of various elements lay typically 10% from the measured ones, and within 25% four times in five, though small ones can be far off."}, "notes": ["The gradients are for atoms at rest. Vzz is the tensor's principal value of largest size. A coupling is the size of eQVzz/h, for the isotope's tabulated quadrupole moment Q (Stone, IAEA, INDC(NDS)-0833, 2021). A site's number counts its element's sites in the structure's order.", "The remaining notes are on the crystal's structure and ground state.", "The gap of a halide in r²SCAN+rVV10 is typically 25 to 35% too narrow, by our tests."], "caution": "Some of these results are doubtful; see the notes after them.", "values": {"sites": {"Sr": {"Vzz_1e21_V_per_m2": 2.39, "asymmetry": 0.0, "isotope": "87Sr", "quadrupole_coupling_size_MHz": 17.6, "highest_NQR_line_MHz": 2.94}, "Ca1": {"Vzz_1e21_V_per_m2": 0.99, "asymmetry": 0.19, "isotope": "43Ca", "quadrupole_coupling_size_MHz": 0.98, "highest_NQR_line_MHz": 0.209}, "Ca2": {"Vzz_1e21_V_per_m2": 0.59, "asymmetry": 0.01, "isotope": "43Ca", "quadrupole_coupling_size_MHz": 0.585, "highest_NQR_line_MHz": 0.125}, "Ca3": {"Vzz_1e21_V_per_m2": 0.99, "asymmetry": 0.1, "isotope": "43Ca", "quadrupole_coupling_size_MHz": 0.974, "highest_NQR_line_MHz": 0.209}, "Br1": {"Vzz_1e21_V_per_m2": -2.78, "asymmetry": 0.03, "Vzz_axis": "at 57° to its shortest bond (to Ca)", "isotope": "79Br", "quadrupole_coupling_size_MHz": 20.7, "highest_NQR_line_MHz": 10.4}, "Br2": {"Vzz_1e21_V_per_m2": 2.2, "asymmetry": 0.95, "Vzz_axis": "along b", "isotope": "79Br", "quadrupole_coupling_size_MHz": 16.4, "highest_NQR_line_MHz": 9.36}, "Br3": {"Vzz_1e21_V_per_m2": -3.45, "asymmetry": 0.03, "Vzz_axis": "at 58° to its shortest bond (to Ca)", "isotope": "79Br", "quadrupole_coupling_size_MHz": 25.7, "highest_NQR_line_MHz": 12.9}, "Br4": {"Vzz_1e21_V_per_m2": 2.19, "asymmetry": 0.94, "Vzz_axis": "at 42° to its shortest bond (to Ca)", "isotope": "79Br", "quadrupole_coupling_size_MHz": 16.3, "highest_NQR_line_MHz": 9.3}}}, "structure": {"cell": {"a": 7.414, "b": 12.84, "c": 12.674, "beta": 101.24}, "sites": [["Sr", "2a", 0, 0, 0], ["Ca", "2d", 0, 0.5, 0.5], ["Ca", "4g", 0, 0.3333, 0], ["Ca", "4h", 0, 0.1666, 0.5], ["Br", "4i", 0.125, 0, 0.3759], ["Br", "4i", 0.3056, 0, 0.8726], ["Br", "8j", 0.126, 0.3335, 0.3774], ["Br", "8j", 0.2165, 0.174, 0.1275]], "relaxed_in": "r²SCAN+rVV10", "starting_structure": "a calculated one from the Alexandria database"}, "ground_state": {"method": "r²SCAN+rVV10", "program": "dft", "energy_above_hull_meV_per_atom": 13, "magnetic_order": "none"}, "notes_on_the_results": {"notes": ["By Löwdin's projections, Br1's p orbital along the axis of Vzz holds 1.84 electrons, and the two across it 1.82 each on average; Br2's p orbital along the axis of Vzz holds 1.81 electrons, and the two across it 1.83 each on average; Br3's p orbital along the axis of Vzz holds 1.84 electrons, and the two across it 1.82 each on average. These counts move charge from anions to cations, so they compare only between sites with like neighbours, and to about 0.03 electron. In our tests an imbalance of under 0.2 electron followed the gradient poorly.", "Where the asymmetry is near 1, Vzz's sign and axis say little."]}, "run_times": {"this_property": ["r²SCAN+rVV10 single point with electric field gradients (18 atoms, 63 k-points): 24 s on 16 vCPUs (Intel Xeon).", "r²SCAN+rVV10 single point (18 atoms, 63 k-points): 17 s on 16 vCPUs (Intel Xeon).", "Together these used 11 vCPU-minutes."]}}